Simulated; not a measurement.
{"material": "amorphous Fe₅₀B₂₆Co₂₄", "nominal_atomic_percent": {"B": 26.0, "Co": 24.0, "Fe": 50.0}, "how_its_cells_were_made": "The learned potential PET-OMat-S 1.0 cooled 4 melts of about 100 atoms (starting temperature 2400 to 2600 K) at 66 to 72 K/ps, with its pressure corrected to DFT's, to 45% of their starting temperature, and then to 300 K in a few ps. VASP, in r²SCAN at one k-point, with collinear spin from a ferromagnetic start, then relaxed each glass's atoms and volume at 0 K. So fast a quench leaves more disorder than a real glass has, and the composition may really crystallise or unmix.", "cell": "Number 1 of 4. One cell's values scatter about the glass's.", "atoms_in_the_cell": {"B": 26, "Co": 24, "Fe": 50}, "structure": {"method": "A learned potential's quench, relaxed in r²SCAN by VASP.", "cubic_cell_side_angstrom": 9.967, "positions_angstrom": {"B": [[6.03, 7.12, 0.48], [6.0, 2.63, 3.62], [5.63, 6.36, 8.75], [2.6, 7.96, 5.19], [7.25, 7.72, 5.86], [3.05, 0.58, 7.76], [2.65, 3.9, 2.11], [3.99, 7.26, 8.09], [1.04, 7.35, 5.99], [9.23, 0.78, 9.31], [6.72, 2.36, 1.96], [8.13, 2.08, 5.65], [9.72, 8.2, 0.93], [7.78, 6.0, 2.91], [3.3, 2.26, 1.62], [4.25, 0.64, 5.17], [0.93, 2.7, 7.21], [1.53, 3.02, 9.18], [3.07, 8.14, 1.28], [5.12, 3.41, 6.95], [5.37, 4.32, 3.99], [4.18, 7.05, 5.1], [2.46, 6.31, 8.73], [9.3, 6.89, 9.79], [0.68, 0.47, 5.25], [9.95, 2.7, 2.94]], "Co": [[6.32, 1.13, 5.02], [5.19, 6.2, 2.28], [6.85, 4.31, 2.65], [7.18, 3.28, 0.2], [3.68, 7.9, 3.27], [9.1, 8.22, 6.48], [4.34, 2.77, 5.02], [1.39, 7.34, 0.19], [0.54, 0.78, 3.15], [3.09, 4.04, 0.13], [4.68, 5.03, 5.8], [5.56, 7.03, 6.74], [0.65, 0.05, 0.7], [5.19, 1.44, 0.96], [9.0, 3.94, 1.6], [6.5, 4.73, 7.85], [2.29, 1.43, 6.04], [5.03, 8.88, 1.25], [2.95, 1.49, 9.78], [4.77, 0.41, 8.91], [1.59, 6.54, 4.07], [7.94, 5.81, 6.29], [6.89, 7.82, 2.52], [8.53, 7.25, 4.3]], "Fe": [[9.05, 3.7, 6.8], [3.98, 8.96, 6.64], [2.85, 8.89, 9.14], [4.58, 0.99, 3.19], [8.73, 1.48, 1.32], [8.45, 0.05, 4.86], [8.75, 4.56, 4.15], [6.29, 6.22, 4.47], [8.91, 9.13, 2.58], [2.51, 6.02, 1.81], [1.5, 9.17, 6.82], [2.81, 0.21, 1.81], [2.4, 2.35, 3.58], [6.76, 3.68, 5.42], [8.65, 4.99, 8.83], [7.7, 5.91, 0.86], [8.08, 2.21, 3.56], [3.96, 6.79, 0.1], [7.68, 7.18, 8.26], [0.74, 4.95, 0.28], [4.93, 1.36, 6.92], [7.16, 0.72, 9.26], [0.49, 8.57, 4.5], [0.48, 6.72, 7.94], [0.27, 5.47, 5.78], [1.18, 1.04, 8.47], [6.79, 0.26, 2.57], [6.87, 9.5, 7.06], [2.21, 4.02, 5.68], [1.01, 4.45, 3.22], [9.63, 8.87, 8.73], [4.66, 3.51, 2.23], [5.49, 4.94, 0.36], [7.73, 8.56, 0.39], [3.52, 5.17, 3.81], [3.12, 2.79, 7.74], [1.47, 4.61, 7.92], [9.74, 6.46, 2.22], [7.12, 2.35, 7.5], [1.17, 2.48, 1.23], [0.19, 2.51, 5.02], [5.62, 8.42, 8.86], [5.16, 2.88, 9.04], [2.58, 9.8, 4.31], [1.35, 8.37, 2.36], [5.7, 8.75, 4.6], [2.79, 6.52, 6.61], [9.34, 0.97, 7.03], [4.06, 5.05, 8.08], [9.42, 2.78, 9.09]]}}, "density": {"method": "The volume that VASP's r²SCAN gave after the learned potential's quench.", "known_error": "Against 31 measured amorphous metals it was 3% high on average, and its root-mean-square error in a change was 9%.", "g_per_cm3": 7.53}}